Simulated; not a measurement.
{"formula": "AgRhO2", "space_group": "R-3m", "property": "self-trapping of a carrier as a small polaron", "of": {"carrier": "electron"}, "method": {"name": "r²SCAN supercell at one k-point, searched from several distortions in PBEsol, with the carrier's self-interaction avoided by taking its energy from an orbital of the distorted, neutral cell and its forces from a run with a twentieth of it", "program": "VASP 6.6.1, with our DFT code for the permittivities", "known_error": "In 34 cases in oxides and halides, of which only three were free holes, it agreed with measurement on whether a carrier traps itself."}, "notes": ["A starting distortion around a single atom was calculated for Rh and Ag, and for no other element.", "The remaining notes are on the crystal's structure and ground state.", "r²SCAN puts Cu's and Ag's filled d levels too high, so such a compound's gap is typically 0.8 to 1.5 eV too narrow, and can close."], "values": {"trapping_energy_eV": 0.0}, "structure": {"cell": {"a": 3.075, "c": 18.684}, "sites": [["Ag", "3a", 0, 0, 0], ["Rh", "3b", 0, 0, 0.5], ["O", "6c", 0, 0, 0.1126]], "relaxed_in": "r²SCAN", "starting_structure": "a calculated one from the Materials Project"}, "ground_state": {"method": "r²SCAN", "program": "our DFT code", "energy_above_hull_meV_per_atom": 0, "magnetic_order": "none"}, "notes_on_the_results": {"notes": ["The supercell has 72 atoms, and its images lie 9.9 Å apart. In that cell, at one mean-value k-point, away from Γ, VASP relaxed three starting distortions with PBEsol, in which none bound the electron, and then the likeliest of them with r²SCAN. In r²SCAN, at that k-point, the undistorted cell's lowest empty orbital is 61% on Rh, 29% on Ag and 11% on O, counting only what lies within spheres about the atoms, which would miss much of it if it is s-like.", "No self-trapped electron was found. From the likeliest starting structure it spread too far to count as localised in both functionals, even when the forces that it exerts on the atoms were artificially increased. So the trapping energy is given as 0. A large polaron, wider than the cell, isn't ruled out."]}, "run_times": {"this_property": ["Our DFT code, r²SCAN single point (4 atoms, 256 k-points): 4 s on 4 vCPUs (AMD EPYC).", "Our DFT code, r²SCAN DFPT Γ-point phonons, permittivity and Born charges with their ground state (4 atoms, 400 k-points, further k-points of its own for the field's response): 33 s on 4 vCPUs (Intel Xeon).", "pydefect, finite-size charge corrections: 4 s on 4 vCPUs (AMD EPYC)."]}}